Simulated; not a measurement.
{"property": "capture of carriers at a defect's level", "host": "diamond", "formula": "C", "space_group": "Fd-3m", "defect": "Al on a site of C", "symbol": "Al_C", "level": "(+1/0)", "series": ["Capture at the levels of Al_C in diamond", "Capture at the (+1/0) level of Al_C in diamond, alone and with a neighbouring defect", "Capture at the (+1/0) level of defects on a site of C in diamond", "Capture at the (+1/0) level of Al on a group-IV site, in several hosts"], "method": "Every value is calculated by DFT, and not measured, in our plane-wave PAW DFT code. Each is under its method's name: the screened hybrid HSE06; DD-r²SCAN, which is r²SCAN with a share of 1/ε∞ = 0.173 of unscreened exact exchange; the middle-range hybrid HISS; or plain r²SCAN, whose gap is too narrow. The cell has 216 sites, on r²SCAN's lattice, with a shifted 2×2×2 k-mesh and smooth cutoffs centred on 390 eV (HSE06, DD-r²SCAN, HISS and r²SCAN). Each charge's start came from a search of many sites, shapes and spins in r²SCAN and HSE06, on an earlier build. HSE06 relaxed those starts. To find two states that a downhill path joins, one charge's structure is then given the other charge and relaxed. Each method relaxed both states at those spins, and followed each along the line through the minima, with closed shells kept unpolarised. Lower electronic states were searched for at both minima's structures, and not at the other points. The points take a looser SCF tolerance than the default, which moved a test's energy by under 0.2 meV. Where the carrier leaves its orbital on the defect, the difference of the two curves is extended as a straight line. Levels have Kumagai and Oba's correction (Phys. Rev. B 89, 195205), and count from that method's own band edges. Cross-sections follow Alkauskas, Yan and Van de Walle (Phys. Rev. B 90, 075202), on each method's anharmonic curves. All take HSE06's electron–phonon coupling with the bands within 26 meV of the edge, uncorrected for the cell's charge, and a point charge's Sommerfeld factor at HSE06's harmonic mean mass. That analysis is by our own code. There is no spin–orbit coupling, dispersion term, vibrational entropy or narrowing of the gap by vibrations.", "lab_check": {"result": "This kind missed most of the marks that were set before it was compared with measurements. Only its levels passed. The figures are HSE06's, mostly for Si, Ge and GaN, and no gate oxide or silicon nitride was checked.", "levels": "Passed in HSE06 and DD-r²SCAN, and missed in the other two. 55 of 57 were found, and missed by 0.13 eV on average (10% of the gap), and by up to 0.67. DD-r²SCAN's missed by 0.13, HISS's by 0.18 and r²SCAN's by 0.28. Differences within a host missed by 0.14 eV, which is 90% of their mean size, though those over 0.2 eV had the right sign in 93% of pairs. The only three in oxides (Ga₂O₃ and ZnO) were all about 0.4 eV too shallow (34 to 71% of their depth). HSE06's gaps of GaN and AlN are 8% too narrow, and the other hybrids' 5 to 16% too wide. Oxides' gaps may be further off.", "relaxation_energies": "Missed. 20 were too large by 0.17 eV on average (53% of the measured mean), as an offset and not a factor, and the other hybrids' were larger still. In GaN about 0.07 eV of that comes from how the measured ones are defined. Changes within a host were good to 28%, and those over 0.1 eV had the right sign in 96% of pairs. Ten phonon energies were 37% too low, largely as they leave out the ions beyond the cell.", "light": "Missed. All 16 energies were too low, by 0.45 eV on average (17%; DD-r²SCAN's missed by 12% and HISS's by 11%) and by up to 1.3 in ZnO, though changes over 0.2 eV within a host all had the right sign. Ten widths in GaN were within 11% on average, but their order was unreliable.", "cross_sections": "Missed badly. 30 of 44 got a value. The 16 that release under three times their relaxation energy were off by a median factor of 10, and by up to 10⁵. The other 14 were off by a median factor of about 6,000, and by up to 10¹⁰ or more, nearly all too low, as were all 7 at attractive centres.", "barriers": "Missed. The cross-sections' own had a value for only 11, which missed by 0.02 eV on average, or as much as their size. Of the 16 classical barriers on the curves, 8 were under 0.1 eV, and the rest were 0.12 to 2.3 eV. So a high barrier or a small cross-section here doesn't show that the real capture is slow."}, "known_error": "A random sample, of 69 levels of 25 defects, was repeated in HSE06 in a cell about twice as large, at one k-point. In gaps over 2 eV the levels moved by 0.3% of the gap on average, the relaxation energies by 1.5% of their mean and the barriers by 5% of theirs. In narrower gaps those were 1.3%, 7% and 27%, the last mostly in a few cases. Cross-sections typically moved under twofold, but at worst by over 10⁵ (in Ge). By the later, fuller set of those repeats, about one in nine distances between the minima, and one in seven Huang–Rhys factors, moved by 10% or more. Searching 26 crossings in all coordinates changed their barriers by about 20% of their mean, and lowered 5 by over 0.1 eV. In a small cell, VASP's HSE06 repeated 172 sums of the two relaxation energies to 0.3% of their mean in the wider gaps, and to 0.5% in the narrower. In one more it ended in another electronic state, and was 55% higher. A barrier that rests on an extended curve is rough. Searching 61 defects again, with three times the random moves, found a lower state at 7 of their 183 stable charges (4%).", "definitions": "Q is the mass-weighted distance along the straight line from the higher charge's minimum (x = 0) to the lower's (x = 1). A charge's relaxation energy is its energy at the other's structure above its own minimum. Its phonon energy is from the cell's curvature along Q about that minimum, and its Huang–Rhys factor counts the phonons in its relaxation. A barrier on the curves is the least classical energy at which the two states meet, with the carrier at its band's edge. Tunnelling or a crossing off the line can make a real activation energy far lower, and a repulsive centre's field adds to it. Marcus's is (released − λ)²/4λ, for the mean relaxation energy λ, where the two are within twofold. A capture is inverted if it releases more than the final charge's relaxation energy. Light's energies are vertical ones, between the level and that band's edge. They're given where they lie in the gap and both charges keep the carrier on the defect, and don't show that it glows. A width is at half height, for a Gaussian. It takes one vibration along the line for all those in the cell, and so is narrower than they would give wherever soft and stiff ones both take part. A cross-section is for direct capture by many phonons alone, into one final structure, and is the coefficient over √(3kT/m), with the density-of-states mass. It leaves out capture through excited or hydrogen-like states, other vibrations, Auger capture and light, so a real one can be far larger. The carrier is taken to be in its band, though many oxides trap holes by themselves. A host's atom between the sites, with an empty site beside it, has sometimes just swung aside by about 1 Å, with its bonds whole. A small v is a vacancy.", "notes_with_values_in_HSE06_unless_they_name_another_method": ["Some of these results are doubtful; see the notes after them."], "band_gap_eV": {"HSE06": 5.29, "DD-r²SCAN": 5.59, "HISS": 6.02, "r²SCAN": 4.36}, "level_above_valence_band_eV": {"HSE06": 0.07, "DD-r²SCAN": 0.17, "HISS": 0.15, "r²SCAN": -0.08}, "distance_between_the_minima_u½Å": {"HSE06": 0.41, "DD-r²SCAN": 0.41, "HISS": 0.45, "r²SCAN": 0.2}, "longest_move_of_an_atom_Å": {"HSE06": 0.04, "DD-r²SCAN": 0.04, "HISS": 0.05, "r²SCAN": 0.02}, "states": [{"charge": 1, "net_spin_μB": 2, "structure_in_HSE06": "One Al lies on a 4-fold site of C, with 4 C at 1.75 to 1.82 Å.", "relaxation_energy_eV": {"HSE06": 0.17, "DD-r²SCAN": 0.17, "HISS": 0.22, "r²SCAN": 0.06}, "phonon_energy_meV": {"HSE06": 89, "DD-r²SCAN": 88, "HISS": 85, "r²SCAN": 105}, "Huang_Rhys_factor": {"HSE06": 1.9, "DD-r²SCAN": 2.0, "HISS": 2.6, "r²SCAN": 0.55}}, {"charge": 0, "net_spin_μB": 1, "structure_in_HSE06": "One Al lies on a 4-fold site of C, with 4 C at 1.77 to 1.85 Å.", "relaxation_is_a_rough_one_from_an_extended_curve_in": "HSE06", "relaxation_energy_eV": {"HSE06": 0.22, "DD-r²SCAN": 0.23, "HISS": 0.31, "r²SCAN": 0.05}, "phonon_energy_meV": {"HSE06": 111, "DD-r²SCAN": 113, "HISS": 117, "r²SCAN": 112}, "Huang_Rhys_factor": {"HSE06": 2.0, "DD-r²SCAN": 2.0, "HISS": 2.7, "r²SCAN": 0.43}}], "electron_capture": {"reaction": "Al_C(+1) + e⁻ → Al_C(0)", "centre": "attractive", "energy_released_eV": {"HSE06": 5.23, "DD-r²SCAN": 5.41, "HISS": 5.86, "r²SCAN": 4.44}, "barrier_rests_on_an_extended_curve_in": "HSE06, DD-r²SCAN, HISS and r²SCAN", "barrier_on_the_curves_eV": {"HSE06": "over 2.5", "DD-r²SCAN": "over 2.5", "HISS": "over 2.5", "r²SCAN": "over 2.5"}, "Marcus's_barrier_eV": {"HSE06": "over 2.5", "DD-r²SCAN": "over 2.5", "HISS": "over 2.5", "r²SCAN": "over 2.5"}, "emitted_light_eV": {"DD-r²SCAN": 5.18, "HISS": 5.55}, "its_width_at_0_K_eV": {"DD-r²SCAN": 0.37, "HISS": 0.48}, "absorbed_light_that_frees_the_carrier_eV": {"DD-r²SCAN": 5.58}, "doubts_on_the_cross_section": "In HSE06 the capture releases over three times its relaxation energy, where one vibration gives far too little, and other routes usually take over. The coupling is that of one of several orbitals of nearly the same energy, so the carrier's own may differ. An attractive centre often captures much faster through its hydrogen-like states.", "direct_multiphonon_cross_section_at_300_K_cm²": {"HSE06": "under 1e-24", "DD-r²SCAN": "under 1e-24", "HISS": "under 1e-24", "r²SCAN": "under 1e-24"}, "in_HSE06": {"coupling_eV_per_u½Å": 0.028, "coupling_taken_at": "Al_C(0)", "Sommerfeld_factor_at_300_K": 17.0}}, "hole_capture": {"reaction": "Al_C(0) + h⁺ → Al_C(+1)", "centre": "neutral", "energy_released_eV": {"HSE06": 0.07, "DD-r²SCAN": 0.17, "HISS": 0.15, "r²SCAN": -0.08}, "barrier_rests_on_an_extended_curve_in": "HISS and r²SCAN", "barrier_on_the_curves_eV": {"HSE06": 0.02, "DD-r²SCAN": 0.0, "HISS": 0.01, "r²SCAN": 0.08}, "Marcus's_barrier_eV": {"HSE06": 0.02, "DD-r²SCAN": 0.0, "HISS": 0.01, "r²SCAN": 0.08}, "absorbed_light_that_frees_the_carrier_eV": {"DD-r²SCAN": 0.4, "HISS": 0.47}, "no_cross_section": "No usable electron–phonon coupling was obtained."}, "agreement_between_methods": {"the_level_lies": {"in the gap's lower half": "HSE06, DD-r²SCAN and HISS", "outside the gap": "r²SCAN"}, "the_lower_barrier_on_the_curves_is": {"the hole's": "HSE06, DD-r²SCAN, HISS and r²SCAN"}, "the_electron's_capture_is": {"inverted": "HSE06, DD-r²SCAN, HISS and r²SCAN"}, "the_hole's_capture_is": {"not inverted": "HSE06, HISS and r²SCAN", "inverted": "DD-r²SCAN"}, "range_of_λ_among_the_hybrids_as_percent_of_its_mean": 33}, "atoms_in_HSE06": {"orbital_that_takes_the_carrier": "By Löwdin's projections at x = 0.5 and one k-point, which can make like atoms differ, it has 22% on C2 (mostly p), 20% on C4 (mostly p) and 8% on Al1 (mostly p), and 10% on the half of the atoms that is furthest from the defect.", "bonds_and_near_distances_that_change_most_Å_from_+1_to_0": ["C4–Al1 1.819 → 1.768", "C2–Al1 1.818 → 1.768", "C3–Al1 1.818 → 1.852", "C6–C10 1.548 → 1.519", "C9–C7 1.548 → 1.519", "C5–C8 1.548 → 1.526"], "columns": "atom | place at x = 0, in Å from the defect's middle | move to x = 1, in Å | moments at x = 0 and 1, in μB", "nearest_atoms": ["Al1 | 0.00 0.00 0.00 | -0.03 0.00 0.00 | 0.16 0.09", "C1 | 1.01 -1.01 -1.01 | 0.02 0.01 0.01 | 0.01 0.03", "C2 | -1.07 -1.01 1.07 | 0.04 0.01 -0.01 | 0.24 0.03", "C3 | 1.01 1.07 1.07 | 0.03 0.00 0.00 | 0.24 0.31", "C4 | -1.07 1.07 -1.01 | 0.04 -0.01 0.01 | 0.24 0.03", "C5 | -1.82 0.02 -1.79 | -0.01 0.02 -0.01 | 0.04 0.01", "C6 | -0.02 1.82 -1.79 | -0.02 0.02 -0.02 | 0.04 0.00", "C7 | -0.02 -1.79 1.82 | -0.02 -0.02 0.02 | 0.04 0.00", "C8 | -2.71 0.91 -2.68 | 0.00 -0.01 0.00 | 0.04 0.01", "C9 | -0.91 -2.68 2.71 | 0.01 -0.01 0.01 | 0.04 0.00", "C10 | -0.91 2.71 -2.68 | 0.01 0.01 -0.01 | 0.04 0.00"]}, "curves_in_HSE06": {"columns": "x | Q in u½Å | the cell's energy in eV above its own minimum, of Al_C(+1) | of Al_C(0). Brackets mark a point that the curve leaves out, as one charge's electrons are changing their state there or before it, and a dash one that wasn't obtained.", "points": ["-3.77 | -1.55 | 2.592 | –", "-2.79 | -1.15 | 1.400 | –", "-1.90 | -0.78 | 0.624 | –", "-0.94 | -0.39 | 0.143 | –", "0.00 | 0.00 | 0.000 | –", "0.25 | 0.10 | 0.010 | 0.128", "0.50 | 0.21 | 0.040 | 0.059", "0.75 | 0.31 | 0.093 | 0.015", "1.00 | 0.41 | 0.169 | 0.000", "1.77 | 0.73 | (0.363) | 0.154", "2.50 | 1.03 | – | 0.613", "3.24 | 1.33 | – | 1.408", "4.01 | 1.65 | – | 2.607"]}, "host_crystal": {"primitive_cell_Å": ["0.0000 1.7799 -1.7799", "-1.7799 -1.7799 0.0000", "0.0000 1.7799 1.7799"], "supercell_matrix": [[-3, 0, 3], [-3, 0, -3], [-3, -6, -3]], "nearest_image_Å": 10.7, "means_over_directions_in_r²SCAN": {"optical_permittivity": 5.78, "static_permittivity": 5.78}, "masses_of_one_band_and_valley_in_HSE06": {"electron": {"density_of_states": 0.48, "harmonic_mean": 0.37}, "hole": {"density_of_states": 0.61, "harmonic_mean": 0.33}}}, "notes_on_the_results": {"notes_with_values_in_HSE06_unless_they_name_another_method": ["In HISS and r²SCAN the carrier changes its orbital on the defect between the minima. The curves keep to one orbital, so barriers beyond that change are less sure.", "In r²SCAN Al_C(0) has a partly filled level, so its values are less sure.", "In r²SCAN the level lies outside the gap, so one of the two charges would give up its carrier to a band."]}, "run_times": ["HSE06 relaxation and search for lower electronic states in our DFT code, 3 runs (216 atoms): 22 to 29 s each on one H200.", "HSE06 in our DFT code: both charges' relaxations, the points of both curves, and the searches for lower electronic states (216 atoms): 208 s on one H200.", "HSE06 relaxation of the perfect supercell, and band edges in the primitive cell, in our DFT code (216 atoms): 9 s on one H200.", "HSE06 electron–phonon couplings with the band edges in our DFT code (216 atoms): 64 s on one H200.", "DD-r²SCAN in our DFT code: both charges' relaxations, the points of both curves, and the searches for lower electronic states (216 atoms): 287 s on one H200.", "DD-r²SCAN relaxation of the perfect supercell, and band edges in the primitive cell, in our DFT code (216 atoms): 15 s on one H200.", "HISS in our DFT code: both charges' relaxations, the points of both curves, and the searches for lower electronic states (216 atoms): 301 s on one H200.", "HISS relaxation of the perfect supercell, and band edges in the primitive cell, in our DFT code (216 atoms): 27 s on one H200.", "r²SCAN in our DFT code: both charges' relaxations, the points of both curves, and the searches for lower electronic states (216 atoms): 622 s on 32 vCPUs (AMD EPYC).", "r²SCAN relaxation of the perfect supercell, and band edges in the primitive cell, in our DFT code (216 atoms): 27 s on 32 vCPUs (Intel Xeon)."]}